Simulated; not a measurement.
{"formula": "Ag2NpI8", "space_group": "C2/m", "property": "effective masses", "method": {"name": "r²SCAN+rVV10 without spin–orbit coupling or phonons, as the bare bands' conductivity masses, averaged over each edge's carriers at 300 K", "program": "The DFT code and BoltzTraP2 26.3.1", "known_error": "We have no test on magnets or on bands as narrow as its electrons', whose masses depend strongly on the functional, and whose real carriers often hop as small polarons."}, "notes": ["A carrier's mass is the harmonic mean over directions.", "The distance to the next band is the least at one k-point, among the states within 0.1 eV of the edge.", "The masses are averaged over magnetic domains.", "The moments are held in their order, which a real crystal may have lost at 300 K. Another order, even of nearly the same energy, can halve or double a heavy mass.", "Values are capped at 50 mₑ. A heavier mass is only rough, and the interpolation's noise can make it far too light.", "In reality an actinide's 5f bands are much changed by spin–orbit coupling and by correlation, which are left out, so the figures for any edge that is made of them are only a rough guide.", "The remaining notes are on the crystal's structure and ground state.", "A partly filled 5f shell has several states in r²SCAN, and a calculation can end in one that is up to 0.1 eV per atom above the lowest, with another gap and another ranking of the magnetic orders.", "The ground state's moments on neptunium are the spins alone, without the orbital moments that spin–orbit coupling brings. The real moments on neptunium, and their order, may be quite different, or they may vanish.", "r²SCAN puts the filled 5f levels of neptunium too high and the empty ones too low, so the real gap may be much wider than r²SCAN's, as it was by 1.5 to 2 eV in our tests of three dioxides.", "r²SCAN+rVV10 can choose the wrong magnetic order, or give one to a crystal that really has none."], "caution": "Some of these results are doubtful; see the notes after them.", "structure": {"cell": {"a": 11.672, "b": 11.551, "c": 7.109, "beta": 107.5}, "sites": [["Ag", "4i", 0.1356, 0, 0.603], ["Np", "2a", 0, 0, 0], ["I", "4i", 0.2458, 0, 0.3101], ["I", "4i", 0.4172, 0, 0.8167], ["I", "8j", 0.0873, 0.1927, 0.7964]], "relaxed_in": "r²SCAN+rVV10", "starting_structure": "a calculated one from the Alexandria database"}, "values": {"electron_mass_mₑ": 13, "electron_masses_by_direction_mₑ": {"at 4° from a": 8.8, "along b": 9.5, "at 4° from the normal to the ab plane": "over 50"}, "electron_mass_within_layers_mₑ": 17, "electron_density_of_states_mass_mₑ": 8.1, "effective_density_of_conduction_states_at_300_K_per_cm3": 5.7e+20, "distance_to_the_next_conduction_band_of_its_spin_eV": 0.04, "hole_mass_mₑ": 2.1, "hole_masses_by_direction_mₑ": {"at 5° from the normal to the bc plane": 1.4, "along b": 1.6, "at 5° from c": 8.6}, "hole_mass_within_layers_mₑ": 2.5, "hole_density_of_states_mass_mₑ": 3.2, "effective_density_of_valence_states_at_300_K_per_cm3": 1.4e+20, "distance_to_the_next_valence_band_of_its_spin_eV": 0.0}, "ground_state": {"method": "r²SCAN+rVV10", "program": "dft", "energy_above_hull_meV_per_atom": 29, "magnetic_order": "antiferromagnetic"}, "notes_on_the_results": {"notes": ["Electrons: 8.84 mₑ at 4° from a, 9.53 along b and 140 at 4° from the normal to the ab plane, with a harmonic mean of 13.3. Within the layers the mass runs from 8.84 mₑ at 4° from a to 140 at 4° from the normal to the ab plane, with a harmonic mean of 16.6, or 15.0 with the heavier counted as 50. Their density-of-states mass, with all bands and valleys, is 8.07 mₑ. At the edge's own wavevector, the next band of its spin lies 0.12 eV higher. Among the states within 0.1 eV of the edge, that vertical distance falls to about 0.04 eV.", "The gap of these bands, 0.96 eV, is well under HSE06's, 1.77, so their edges may be other states than the real ones, or have other shapes.", "The magnetic cell is twice as large as the crystal's primitive cell. That folds the bands, so the next band can be the same one, brought from another wavevector.", "The remaining notes are on the crystal's structure and ground state.", "The crystal's relaxation moved far from the starting structure."]}, "run_times": {"this_property": ["r²SCAN+rVV10 single point with band energies, with its SCF unconverged, 8 runs (22 atoms, 48 k-points, spin-polarised): from 6.8 min (bands at 160 k-points) to 20 min (bands at 1 k-point) on 16 vCPUs, summing to 1.9 h.", "r²SCAN+rVV10 single point with band energies, 8 runs (22 atoms, 48 k-points, spin-polarised): from 17 min (bands at 1 k-point) to 29 min (bands at 160 k-points) on 32 vCPUs (Intel Xeon), summing to 3.1 h.", "BoltzTraP2, band interpolation and Boltzmann transport (22 atoms, 24 bands, 511 irreducible k-points): 6 s on 4 vCPUs (Intel Xeon).", "Together these used 127 vCPU-hours."]}}